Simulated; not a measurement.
{"material": "Mg(0001) on Sr-ended SrHfO₃(010) (orthorhombic perovskite structure)", "family": "metal films on oxides and halides", "design": {"metal": "Mg(0001)", "substrate": "SrHfO3(010):Sr"}, "interface": "Mg(0001) on Sr-ended SrHfO₃(010) (orthorhombic perovskite structure)", "metal_structure": "hcp", "model": "A clean film on a clean face, at 0 K. It is strained to a common cell with at least six of its atoms to a layer, and never to a smaller one or a multiple of that, even where the two lattices match, so it usually meets the face at many different sites. The work of adhesion is the work to part them, or twice the metal's surface energy if that is less. The contact angle follows from it by the Young–Dupré equation.", "method": "r²SCAN+rVV10 with PAW at 450 eV, in the DFT code. The learned potential PET-MAD searched for the face's reconstruction and the film's placing, and DFT relaxed the lowest that it found, with the ceramic's lower half held and the film's outer layers rigid. There is no dipole correction. Each material's crystal and surface energy, and an insulator's band edges, were calculated once beforehand, and aren't among this design's timed runs.", "check_against_measurements": {"summary": "The work of adhesion was compared with published wetting, mostly read at second hand (Harding 1970, Ogino 1973, Li 1992, Gladkikh 2015, and others). Nearly all is of liquid drops, whose works were divided by 0.78, the median ratio of the liquids' measured tensions to the calculated surface energies. On 46 pairs, changes were 0.73 J/m² off, against 0.84 for predicting none, but changes of substrate alone were no better than predicting none, and Fe, Co and Ni on silica came out about 1 J/m² too low. So the least change is supported only for a change of metal. A single contact angle, fitted to all pairs, does better, at 0.60. Pairs that reacted in the laboratory were left out, though some are allowed here, such as Ti on MgO. The angle was not scored, and the height and the barrier are unchecked. Three pairs that were found later, on Y₂O₃ and BaTiO₃, were missed by 0.4 to 0.6 J/m², and leave those figures nearly as they are. Only 16 of the listed crystals were compared, so the rest are unchecked, as are films of Sb, Bi and compounds.", "properties": {"work of adhesion": {"bar": "missed, with an error in a change of 0.73 J/m² where at most 0.45 was allowed, and 73% of signs right where 80% were needed", "least_change_taken_as_resolved": "0.8 J/m²"}}, "failed": {"a work of adhesion's change between two substrates": "an error in a change of 0.68 J/m², against a bar of 0.45 and 0.60 for predicting no change"}}, "warnings": ["This face's ending names its highest atoms, or an ionic crystal's highest cation, which needn't make up its whole outer plane."], "caution": "Some of these results are doubtful; see the notes after them.", "work_of_adhesion_J_per_m2": 0.74, "work_to_part_J_per_m2": 0.74, "work_to_part_before_sides_relax_J_per_m2": 1.42, "work_to_part_by_PET_MAD_J_per_m2": 0.67, "given_back_as_sides_relax_J_per_m2": {"film": 0.6, "ceramic": 0.08}, "contact_angle_degrees": 83, "metal_surface_energy_J_per_m2": 0.66, "ceramic_surface_energy_mean_of_both_faces_J_per_m2": 1.52, "first_layer_above_highest_ceramic_atom_angstrom": 2.66, "first_layer_to_nearest_ceramic_atom": {"Mg–Sr": {"least_angstrom": 3.27, "mean_angstrom": 3.48, "film_atoms": 15, "film_atoms_near_the_least": 14, "near_means_within_angstrom": 0.35}, "Mg–O": {"least_angstrom": 2.01, "mean_angstrom": 3.15, "film_atoms": 15, "film_atoms_near_the_least": 7, "near_means_within_angstrom": 0.35}, "Mg–Hf": {"least_angstrom": 4.04, "mean_angstrom": 4.98, "film_atoms": 15, "film_atoms_near_the_least": 7, "near_means_within_angstrom": 0.35}}, "in_the_top_angstrom_of_a_cell_of_the_bare_face": "2 O and 2 Sr", "area_angstrom2": 133.1, "film_principal_strains": [0.0249, -0.0141], "angle_as_laid_between_film_shortest_in_plane_bond_and_face_shortest_repeat_degrees": 14.0, "k_mesh": [2, 2, 1], "electron_barrier_with_HSE06_edges_eV": 1.64, "ceramic_HSE06_gap_on_its_mesh_eV": 5.88, "barrier_range_over_the_middle_atoms_eV": 0.58, "barrier_definition": "The bulk's HSE06 conduction edge, lined up on the electrostatic potential at the slab's middle atoms, less the slab's r²SCAN+rVV10 Fermi level. The range is the span of those atoms' line-ups. That span is between single sites of a thin, relaxed slab, and isn't the mean's error. In 173 test designs the innermost atoms alone moved the mean by at most about 0.25 eV.", "bulk_HSE06_and_r2SCAN_edges_seconds_on_16_CPUs": 79, "crystals": ["SrHfO₃ is indexed in Pnma, with a = 5.781 Å, b = 8.139 Å, c = 5.754 Å, as DFT relaxed it. It started from the Materials Project's entry mp-3378, which PET-MAD relaxed first."], "structure_relaxed_by_PET_MAD": {"cell_angstrom": [[11.507, 0.0, 0.0], [0.0, 11.562, 0.0], [0.0, 0.0, 28.243]], "elements": ["Sr", "Sr", "Sr", "Sr", "Sr", "Sr", "Sr", "Sr", "O", "O", "O", "O", "O", "O", "O", "O", "O", "O", "O", "O", "O", "O", "O", "O", "Hf", "Hf", "Hf", "Hf", "Hf", "Hf", "Hf", "Hf", "O", "O", "O", "O", "O", "O", "O", "O", "Sr", "Sr", "Sr", "Sr", "Sr", "Sr", "Sr", "Sr", "O", "O", "O", "O", "O", "O", "O", "O", "O", "O", "O", "O", "O", "O", "O", "O", "Hf", "Hf", "Hf", "Hf", "Hf", "Hf", "Hf", "Hf", "O", "O", "O", "O", "O", "O", "O", "O", "Mg", "Mg", "Mg", "Mg", "Mg", "Mg", "Mg", "Mg", "Mg", "Mg", "Mg", "Mg", "Mg", "Mg", "Mg", "Mg", "Mg", "Mg", "Mg", "Mg", "Mg", "Mg", "Mg", "Mg", "Mg", "Mg", "Mg", "Mg", "Mg", "Mg", "Mg", "Mg", "Mg", "Mg", "Mg", "Mg", "Mg", "Mg", "Mg", "Mg", "Mg", "Mg", "Mg", "Mg", "Mg", "Mg", "Mg", "Mg", "Mg", "Mg", "Mg", "Mg", "Mg", "Mg", "Mg", "Mg", "Mg", "Mg", "Mg", "Mg"], "positions_angstrom": [[11.457, 5.889, 11.658], [11.554, 0.136, 11.586], [5.706, 5.882, 11.655], [5.668, 0.122, 11.757], [2.843, 8.931, 11.76], [2.941, 2.906, 11.629], [8.642, 8.814, 11.637], [8.669, 3.006, 11.657], [5.377, 8.578, 11.889], [5.474, 2.828, 11.889], [11.164, 8.587, 11.85], [11.211, 2.803, 11.837], [3.231, 11.466, 11.748], [3.204, 5.561, 11.868], [9.06, 11.53, 11.839], [8.895, 5.746, 11.873], [1.621, 7.384, 10.11], [1.594, 1.594, 10.016], [7.349, 7.393, 10.054], [7.368, 1.608, 10.061], [1.277, 10.253, 10.028], [1.252, 4.503, 10.028], [7.02, 10.275, 10.119], [7.014, 4.503, 10.051], [2.894, -0.017, 9.78], [2.866, 5.767, 9.815], [8.623, -0.002, 9.805], [8.608, 5.786, 9.796], [0.012, 8.655, 9.794], [0.007, 2.888, 9.776], [5.738, 8.668, 9.808], [5.77, 2.879, 9.791], [4.515, 7.003, 9.574], [4.506, 1.27, 9.543], [10.251, 7.026, 9.548], [10.24, 1.266, 9.514], [4.143, 9.91, 9.493], [4.137, 4.132, 9.547], [9.89, 9.924, 9.544], [9.878, 4.154, 9.579], [2.909, 8.519, 7.725], [2.909, 2.738, 7.725], [8.663, 8.519, 7.725], [8.663, 2.738, 7.725], [5.721, 11.41, 7.725], [5.721, 5.629, 7.725], [11.475, 11.41, 7.725], [11.475, 5.629, 7.725], [2.471, 5.868, 7.725], [2.471, 0.087, 7.725], [8.225, 5.868, 7.725], [8.225, 0.087, 7.725], [0.405, 8.758, 7.725], [0.405, 2.977, 7.725], [6.159, 8.758, 7.725], [6.159, 2.977, 7.725], [4.238, 10.039, 6.043], [4.238, 4.258, 6.043], [9.992, 10.039, 6.043], [9.992, 4.258, 6.043], [4.392, 7.149, 6.042], [4.392, 1.368, 6.042], [10.146, 7.149, 6.042], [10.146, 1.368, 6.042], [0.056, 8.648, 5.801], [0.056, 2.867, 5.801], [5.81, 8.648, 5.801], [5.81, 2.867, 5.801], [2.821, 11.539, 5.801], [2.821, 5.758, 5.801], [8.574, 11.539, 5.801], [8.574, 5.758, 5.801], [1.328, 10.22, 5.5], [1.328, 4.439, 5.5], [7.082, 10.22, 5.5], [7.082, 4.439, 5.5], [1.549, 7.33, 5.503], [1.549, 1.549, 5.503], [7.303, 7.33, 5.503], [7.303, 1.549, 5.503], [6.642, 11.821, 15.244], [8.553, 14.593, 15.141], [8.714, 17.45, 13.854], [8.303, 20.444, 15.111], [11.365, 14.416, 13.802], [11.637, 17.194, 15.179], [11.157, 20.234, 13.83], [9.173, 11.621, 13.815], [14.135, 14.166, 15.117], [14.497, 17.088, 13.831], [13.813, 19.746, 15.182], [12.183, 11.486, 15.026], [17.119, 14.555, 13.886], [17.018, 20.178, 13.882], [15.235, 22.624, 15.034], [8.362, 10.73, 17.586], [10.605, 13.064, 17.307], [9.876, 16.107, 17.561], [9.184, 19.119, 17.611], [13.684, 12.343, 17.599], [12.938, 15.455, 17.592], [12.284, 18.537, 17.714], [11.386, 21.475, 17.492], [16.734, 11.53, 17.769], [16.062, 14.641, 17.461], [15.286, 17.725, 17.234], [14.544, 20.864, 17.744], [7.516, 13.766, 17.726], [6.873, 16.885, 17.12], [17.571, 20.038, 17.318], [7.037, 12.093, 20.18], [9.338, 14.405, 20.18], [8.571, 17.488, 20.18], [7.804, 20.572, 20.18], [12.407, 13.634, 20.18], [11.64, 16.718, 20.18], [10.873, 19.801, 20.18], [10.106, 11.322, 20.18], [15.476, 12.864, 20.18], [14.708, 15.947, 20.18], [13.941, 19.03, 20.18], [13.174, 10.551, 20.18], [17.777, 15.176, 20.18], [17.01, 18.259, 20.18], [16.243, 21.342, 20.18], [8.316, 10.808, 22.743], [10.617, 13.12, 22.743], [9.85, 16.204, 22.743], [9.083, 19.287, 22.743], [13.686, 12.35, 22.743], [12.918, 15.433, 22.743], [12.151, 18.516, 22.743], [11.384, 21.599, 22.743], [16.754, 11.579, 22.743], [15.987, 14.662, 22.743], [15.22, 17.745, 22.743], [14.453, 20.829, 22.743], [7.548, 13.891, 22.743], [6.781, 16.975, 22.743], [17.521, 20.058, 22.743]]}, "structure_relaxed_by_DFT": {"cell_angstrom": [[11.507, 0.0, 0.0], [0.0, 11.562, 0.0], [0.0, 0.0, 28.243]], "elements": ["Sr", "Sr", "Sr", "Sr", "Sr", "Sr", "Sr", "Sr", "O", "O", "O", "O", "O", "O", "O", "O", "O", "O", "O", "O", "O", "O", "O", "O", "Hf", "Hf", "Hf", "Hf", "Hf", "Hf", "Hf", "Hf", "O", "O", "O", "O", "O", "O", "O", "O", "Sr", "Sr", "Sr", "Sr", "Sr", "Sr", "Sr", "Sr", "O", "O", "O", "O", "O", "O", "O", "O", "O", "O", "O", "O", "O", "O", "O", "O", "Hf", "Hf", "Hf", "Hf", "Hf", "Hf", "Hf", "Hf", "O", "O", "O", "O", "O", "O", "O", "O", "Mg", "Mg", "Mg", "Mg", "Mg", "Mg", "Mg", "Mg", "Mg", "Mg", "Mg", "Mg", "Mg", "Mg", "Mg", "Mg", "Mg", "Mg", "Mg", "Mg", "Mg", "Mg", "Mg", "Mg", "Mg", "Mg", "Mg", "Mg", "Mg", "Mg", "Mg", "Mg", "Mg", "Mg", "Mg", "Mg", "Mg", "Mg", "Mg", "Mg", "Mg", "Mg", "Mg", "Mg", "Mg", "Mg", "Mg", "Mg", "Mg", "Mg", "Mg", "Mg", "Mg", "Mg", "Mg", "Mg", "Mg", "Mg", "Mg", "Mg"], "positions_angstrom": [[11.468, 5.913, 11.663], [11.574, 0.157, 11.6], [5.728, 5.921, 11.672], [5.648, 0.145, 11.754], [2.848, 8.94, 11.741], [2.937, 2.928, 11.624], [8.647, 8.84, 11.641], [8.665, 3.025, 11.662], [5.364, 8.568, 11.858], [5.462, 2.809, 11.857], [11.161, 8.592, 11.84], [11.199, 2.8, 11.823], [3.218, 11.465, 11.733], [3.236, 5.556, 11.844], [9.077, 11.536, 11.826], [8.919, 5.755, 11.851], [1.636, 7.406, 10.096], [1.61, 1.619, 9.995], [7.374, 7.426, 10.034], [7.395, 1.641, 10.033], [1.26, 10.282, 10.003], [1.24, 4.529, 10.017], [7.005, 10.308, 10.109], [6.998, 4.535, 10.041], [2.896, -0.005, 9.777], [2.878, 5.774, 9.82], [8.632, 0.012, 9.815], [8.617, 5.797, 9.804], [0.009, 8.667, 9.802], [0.004, 2.899, 9.784], [5.74, 8.681, 9.814], [5.769, 2.892, 9.799], [4.52, 7.011, 9.554], [4.514, 1.27, 9.529], [10.263, 7.027, 9.532], [10.256, 1.263, 9.504], [4.138, 9.914, 9.48], [4.129, 4.13, 9.523], [9.879, 9.92, 9.533], [9.869, 4.151, 9.561], [2.909, 8.519, 7.725], [2.909, 2.738, 7.725], [8.663, 8.519, 7.725], [8.663, 2.738, 7.725], [5.721, 11.41, 7.725], [5.721, 5.629, 7.725], [11.475, 11.41, 7.725], [11.475, 5.629, 7.725], [2.471, 5.868, 7.725], [2.471, 0.087, 7.725], [8.225, 5.868, 7.725], [8.225, 0.087, 7.725], [0.405, 8.758, 7.725], [0.405, 2.977, 7.725], [6.159, 8.758, 7.725], [6.159, 2.977, 7.725], [4.238, 10.039, 6.043], [4.238, 4.258, 6.043], [9.992, 10.039, 6.043], [9.992, 4.258, 6.043], [4.392, 7.149, 6.042], [4.392, 1.368, 6.042], [10.146, 7.149, 6.042], [10.146, 1.368, 6.042], [0.056, 8.648, 5.801], [0.056, 2.867, 5.801], [5.81, 8.648, 5.801], [5.81, 2.867, 5.801], [2.821, 11.539, 5.801], [2.821, 5.758, 5.801], [8.574, 11.539, 5.801], [8.574, 5.758, 5.801], [1.328, 10.22, 5.5], [1.328, 4.439, 5.5], [7.082, 10.22, 5.5], [7.082, 4.439, 5.5], [1.549, 7.33, 5.503], [1.549, 1.549, 5.503], [7.303, 7.33, 5.503], [7.303, 1.549, 5.503], [6.608, 11.795, 15.181], [8.504, 14.612, 15.108], [8.733, 17.493, 13.874], [8.213, 20.486, 15.073], [11.34, 14.409, 13.826], [11.698, 17.183, 15.141], [11.137, 20.232, 13.87], [9.198, 11.642, 13.842], [14.144, 14.141, 15.085], [14.6, 17.07, 13.847], [13.853, 19.708, 15.135], [12.179, 11.505, 15.027], [17.097, 14.584, 13.89], [16.957, 20.19, 13.891], [15.195, 22.605, 14.981], [8.362, 10.757, 17.521], [10.605, 13.091, 17.272], [9.861, 16.14, 17.495], [9.173, 19.156, 17.544], [13.676, 12.353, 17.561], [12.923, 15.444, 17.538], [12.258, 18.562, 17.657], [11.381, 21.505, 17.46], [16.716, 11.54, 17.701], [16.044, 14.646, 17.418], [15.252, 17.735, 17.247], [14.51, 20.894, 17.683], [7.496, 13.774, 17.673], [6.846, 16.907, 17.152], [17.538, 20.066, 17.306], [7.028, 12.102, 20.087], [9.329, 14.414, 20.087], [8.562, 17.497, 20.087], [7.795, 20.58, 20.087], [12.398, 13.643, 20.087], [11.63, 16.726, 20.087], [10.863, 19.81, 20.087], [10.096, 11.331, 20.087], [15.466, 12.872, 20.087], [14.699, 15.956, 20.087], [13.932, 19.039, 20.087], [13.165, 10.56, 20.087], [17.768, 15.185, 20.087], [17.001, 18.268, 20.087], [16.234, 21.351, 20.087], [8.306, 10.817, 22.649], [10.608, 13.129, 22.649], [9.84, 16.213, 22.649], [9.073, 19.296, 22.649], [13.676, 12.358, 22.649], [12.909, 15.442, 22.649], [12.142, 18.525, 22.649], [11.375, 21.608, 22.649], [16.745, 11.588, 22.649], [15.978, 14.671, 22.649], [15.21, 17.754, 22.649], [14.443, 20.837, 22.649], [7.539, 13.9, 22.649], [6.772, 16.983, 22.649], [17.512, 20.067, 22.649]]}, "notes_on_the_results": {"warnings": ["The first layer's atoms have moved sideways against one another by 0.9 Å in rms, so that layer has turned or rearranged under the rest of the film, and the results are for that structure. In PET-MAD this placing takes 0.67 J/m² to part, against a median of 0.58 for all 16.", "In every placing that PET-MAD tried, some atom left its layer, so this interface is not abrupt."]}, "run_times": ["search of a film's placings with PET-MAD (140 atoms): 144 s on 16 vCPUs (AMD EPYC).", "r²SCAN+rVV10 relaxation of a slab, 6 runs (60 to 140 atoms): 28 to 730 s each on 16 vCPUs (AMD EPYC, Intel Xeon).", "r²SCAN+rVV10 levels of a slab (140 atoms): 76 s on 16 vCPUs (AMD EPYC)."]}